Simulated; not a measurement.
{"formula": "HgInBr", "space_group": "P4/nmm", "property": "Bader charges", "method": {"name": "r²SCAN+rVV10, with Bader's analysis of the density", "program": "our DFT code", "known_error": "In our tests on over 100 crystals, our DFT code's and VASP's mean charges of an element differed by 0.01 e in the median, and by about 0.3 e at most, in perchlorates, where our DFT code's match a calculation with all the electrons."}, "notes": ["A Bader charge is not an oxidation state: in a salt it's usually smaller, and in an alloy it also counts how the atoms share the space.", "Our own script averages the atoms' charges, and gives any maximum of the density on a bond between two like atoms of a non-metal or metalloid to those atoms.", "Electrons between the atoms, as in an electride, count as an atom's unless the density has a maximum there.", "The values leave out spin–orbit coupling."], "caution": "The crystal's structure or ground state is in some doubt; see the notes after the results.", "values": {"mean_charges_e": {"Hg": -0.05, "In": 0.73, "Br": -0.67}, "mean_basin_volumes_Å3": {"Hg": 31.3, "In": 27.6, "Br": 32.7}}, "structure": {"origin_choice": 2, "cell": {"a": 4.286, "c": 9.975}, "sites": [["Hg", "2c", 0.25, 0.25, -0.013], ["In", "2c", 0.25, 0.25, 0.3034], ["Br", "2c", 0.25, 0.25, 0.6113]], "relaxed_in": "r²SCAN+rVV10", "starting_structure": "a calculated one from the Alexandria database"}, "ground_state": {"method": "r²SCAN+rVV10", "program": "our DFT code", "energy_above_hull_meV_per_atom": 67, "magnetic_order": "none"}, "notes_on_the_results": {"notes": ["The remaining notes are on the crystal's structure and ground state.", "The crystal's relaxation moved far from the starting structure."]}, "run_times": {"this_property": ["Our DFT code, r²SCAN+rVV10 single point with Bader charges (6 atoms, 486 k-points): 24 s on 4 vCPUs (Intel Xeon)."]}}